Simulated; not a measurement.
{"formula": "Gd7O12", "space_group": "R-3", "property": "Mössbauer parameters", "of": {"nucleus": "155Gd"}, "method": {"name": "r²SCAN", "program": "dft", "known_error": "In our tests its isomer shifts missed 17 measured ones by 0.02 mm/s on average, of a range of 0.7."}, "notes": ["The parameters are for atoms at rest. Velocities are for the γ ray of 86.5 keV. The coupling is eQVzz, for the ground level's tabulated quadrupole moment Q of +1270 mb (Stone, IAEA, INDC(NDS)-0833, 2021). A site's number counts its element's sites in the structure's order.", "The isomer shift is against a source in SmPd₃, from the density at the nucleus by a straight line that is fitted to the measured shifts of 17 sites. Thirteen of those sites are in closely related silicides, and none is in an oxide. In our tests on three metals, Vzz was 0.4 to 1.6 times the measured one.", "Spin–orbit coupling is left out, which can move the gradients at and beside Gd. In our tests it moved some heavy elements' by next to nothing, and Bi's in Bi₂Se₃ by over half.", "The gradients are those of the magnetic state, whose order, uneven filling of the orbitals or slight distortion can give a site a gradient or an asymmetry that the structure's symmetry forbids.", "Where the asymmetry is near 1, the signs and Vzz's axis say little.", "The remaining notes are on the crystal's structure and ground state.", "Without a U, r²SCAN can turn an insulating oxide or halide with moments into a metal.", "r²SCAN can choose the wrong magnetic order in a metal."], "values": {"sites": {"Gd1": {"isomer_shift_mm_per_s": 0.22, "quadrupole_coupling_mm_per_s": 12.74, "Vzz_1e21_V_per_m2": 29.0, "asymmetry": 0, "Vzz_axis": "along c"}, "Gd2": {"isomer_shift_mm_per_s": 0.43, "quadrupole_coupling_mm_per_s": 3.43, "Vzz_1e21_V_per_m2": 7.79, "asymmetry": 0.87, "Vzz_axis": "at 72° to its shortest bond (to O)"}}, "mean_isomer_shift_mm_per_s": 0.4}, "structure": {"cell": {"a": 10.128, "c": 9.418}, "sites": [["Gd", "3a", 0, 0, 0], ["Gd", "18f", 0.0475, 0.2581, 0.6507], ["O", "18f", 0.0373, 0.2206, 0.3987], ["O", "18f", 0.0457, 0.2161, 0.8921]], "relaxed_in": "r²SCAN", "starting_structure": "a guess, made by putting other elements into another crystal's structure, and relaxing or resizing it with learned potentials"}, "ground_state": {"method": "r²SCAN", "program": "dft", "energy_above_hull_meV_per_atom": 99, "magnetic_order": "ferromagnetic"}, "notes_on_the_results": {"notes": ["No hyperfine field is given, since in our tests at Eu and Gd its contact part was 3 to 8 times the whole measured field."]}, "run_times": {"this_property": ["r²SCAN single point with electric field gradients, 2 runs (19 atoms, spin-polarised): 46 s (325 k-points) and 86 s (800 k-points) on 16 vCPUs (AMD EPYC)."]}}